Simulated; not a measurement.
{"formula": "BaCa2Zn2Ge2", "space_group": "R-3m", "property": "Bader charges", "method": {"name": "r²SCAN, with Bader's analysis of the density", "program": "our DFT code", "known_error": "In our tests on over 100 crystals, our DFT code's and VASP's mean charges of an element differed by 0.01 e in the median, and by about 0.3 e at most, in perchlorates, where our DFT code's match a calculation with all the electrons."}, "notes": ["A Bader charge is not an oxidation state: in a salt it's usually smaller, and in an alloy it also counts how the atoms share the space.", "Our own script averages the atoms' charges, and gives any maximum of the density on a bond between two like atoms of a non-metal or metalloid to those atoms.", "Electrons between the atoms, as in an electride, count as an atom's unless the density has a maximum there."], "values": {"mean_charges_e": {"Ba": 1.22, "Ca": 1.24, "Zn": -0.42, "Ge": -1.43}, "mean_basin_volumes_Å3": {"Ba": 30.2, "Ca": 15.2, "Zn": 24.2, "Ge": 33.0}}, "structure": {"cell": {"a": 4.537, "c": 29.48}, "sites": [["Ba", "3a", 0, 0, 0], ["Ca", "6c", 0, 0, 0.1346], ["Zn", "6c", 0, 0, 0.4214], ["Ge", "6c", 0, 0, 0.2513]], "relaxed_in": "r²SCAN", "starting_structure": "a calculated one from the Alexandria database"}, "ground_state": {"method": "r²SCAN", "program": "our DFT code", "energy_above_hull_meV_per_atom": 122, "magnetic_order": "none"}, "run_times": {"this_property": ["Our DFT code, r²SCAN single point with Bader charges (7 atoms, 578 k-points): 32 s on 4 vCPUs (Intel Xeon)."]}}